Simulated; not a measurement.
{"formula": "Ba4CoTaO8", "space_group": "Cmmm", "property": "magnetic ground state among collinear orders", "method": {"name": "r²SCAN+U (U = 2.3 eV on Co)", "program": "dft", "known_error": "On oxides and halides with a U in our tests, it told rightly whether a magnet has a net moment or is an antiferromagnet in 158 of 184, missed measured ordered moments by 0.3 μB on average, and gave an order to 10 of 11 that really have none. Its competing phases and elements may have used one too. Put on one zero, their energies agreed within 0.13 meV per atom in nine of ten, but about one magnetic run in fifty ended in another state."}, "notes": ["The moments are spins alone, and a site's is that within a sphere whose radius is about 0.4 of its atom's shortest bond.", "A label such as O1 counts that element's sites, in the structure's order.", "The values with spin–orbit coupling rest on a further run, with no atom moved and the spins started along c. All the others leave it out.", "In our tests on oxides, the gap in r²SCAN with a U missed measured ones by 0.5 eV on average, and was about as often too wide as too narrow."], "caution": "Some of these results are doubtful; see the notes after them.", "structure": {"cell": {"a": 5.816, "b": 13.144, "c": 5.802}, "sites": [["Ba", "4i", 0, 0.3558, 0], ["Ba", "4j", 0, 0.1423, 0.5], ["Co", "2a", 0, 0, 0], ["Ta", "2c", 0.5, 0, 0.5], ["O", "4i", 0, 0.1467, 0], ["O", "4j", 0, 0.3463, 0.5], ["O", "8o", 0.2592, 0, 0.258]], "relaxed_in": "r²SCAN+U (U = 2.3 eV on Co)", "starting_structure": "a calculated one, made by putting other elements into a structure from the Materials Project or the Crystallography Open Database and relaxing it with the learned potential PET-OMat"}, "values": {"magnetic_order": "antiferromagnetic", "kind_of_order_is_decided_in_this_method": false, "net_moment_μB_per_formula_unit": 0.0, "site_moments_μB": {"Co": [2.96, -2.96], "O1": [0.23, -0.23], "O3": [0.06, -0.06]}, "with_spin_orbit": {"sizes_of_spin_moments_μB": {"Co": 2.96, "O": {"from": 0.0, "to": 0.23}}}, "without_it_on_the_same_k_points": {"sizes_of_spin_moments_μB": {"Co": 2.96, "O": {"from": 0.0, "to": 0.23}}}, "list_of_orders": [{"order": "the ground state's order (spins opposed in half of the Co–Co pairs at 5.81 Å and half at 7.19 Å)", "energy_meV_per_magnetic_atom": -14.7}, {"order": "spins opposed in half of the Co–Co pairs at 5.81 Å and all at 7.19 Å", "energy_meV_per_magnetic_atom": -14.7}, {"order": "spins opposed in half of the Co–Co pairs at 5.81 Å and none at 7.19 Å", "energy_meV_per_magnetic_atom": -14.6}, {"order": "spins opposed in all of the Co–Co pairs at 5.81 Å and half at 7.19 Å", "energy_meV_per_magnetic_atom": -0.7}, {"order": "parallel spins", "energy_meV_per_magnetic_atom": 0}]}, "ground_state": {"method": "r²SCAN+U", "program": "dft", "energy_above_hull_meV_per_atom": 0}, "notes_on_the_results": {"notes": ["By their coarse meshes of k-points, the list's energies can be several meV off.", "Spins are opposed in half of the Co–Co pairs at 5.81 Å and in half at 7.19 Å. The spins form alternating (110) layers, 5.3 Å apart.", "This is the lowest state found from seven collinear starts. The list's distances and energies, per Co, are from rougher runs with fewer k-points, on the structure relaxed from parallel spins. With the full k-points, and relaxed only where that promised a gain, this state lies 14.6 meV per Co below parallel spins. Relaxing this order promised next to no gain, so its structure is the one to which the parallel start relaxed. The list leaves out further states, from +0.1 up.", "The electrons with a U may settle in several states, and this is the lowest that a search found in this cell."]}}